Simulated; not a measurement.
{"formula": "CdInBr2F", "space_group": "P2_1/m", "property": "refractive index and optical absorption", "method": {"name": "r²SCAN+rVV10 by independent particles, moved to HSE06's gap, without excitons, local fields, phonons or spin–orbit coupling", "program": "dft", "known_error": "In our tests on 54 crystals with direct gaps over 1.2 eV, it missed the refractive index measured below the gap by 3% on average, while Abbe numbers were about a quarter too high, and absorption near the edge was often only half the measured."}, "notes": ["Local fields would lower the index and the absorption most for light polarised perpendicular to its layers. In our tests on four layered semiconductors, that index less the one within the layers was 0.2 to 0.6 too high, so a large birefringence may be half the real one, and a small one many times too small or of the wrong sign.", "The onsets share the error of HSE06's gap. In our tests on 31 oxides and halides of Zn, Cd, Ga, In, Ge, Sn or Sb, HSE06's gap was nearly always narrower than the measured one, by 0.55 eV on average.", "Coordinates of k are in the reciprocal axes of the conventional cell.", "The remaining notes are on the crystal's structure and ground state.", "The gap of a halide in r²SCAN+rVV10 is typically 25 to 35% too narrow, by our tests."], "caution": "The crystal's structure or ground state is in some doubt; see the notes after the results.", "values": {"refractive_index_at_long_wavelengths": 2.03, "electronic_permittivity": 4.12, "refractive_index_at_589_nm": 2.12, "refractive_index_at_589_nm_by_polarisation": {"at 31° from a": 2.03, "along b": 2.15, "at 52° from c": 2.18}, "birefringence_at_long_wavelengths": 0.104, "birefringence_at_589_nm": 0.141, "abbe_number": 15, "onset_of_direct_absorption_at_1_per_μm_eV": 3.49, "onset_above_band_gap_eV": 0.36, "onset_of_direct_absorption_at_10_per_μm_eV": 3.91, "direct_absorption_at_589_nm_per_μm": 0, "efficiency_of_an_ideal_solar_cell_0.5_μm_thick_by_direct_absorption_percent": 1.1}, "structure": {"cell": {"a": 8.205, "b": 3.949, "c": 9.015, "beta": 110.97}, "sites": [["Cd", "2e", 0.1429, 0.25, 0.1938], ["In", "2e", 0.3949, 0.25, 0.6395], ["Br", "2e", 0.7845, 0.25, -0.0081], ["Br", "2e", 0.9172, 0.25, 0.6271], ["F", "2e", 0.4196, 0.25, 0.3789]], "relaxed_in": "r²SCAN+rVV10", "starting_structure": "a calculated one from the Alexandria database"}, "ground_state": {"method": "r²SCAN+rVV10", "program": "dft", "energy_above_hull_meV_per_atom": 42, "magnetic_order": "none"}, "notes_on_the_results": {"notes": ["Every transition is moved up by 0.52 eV, which makes the least direct gap 3.47 eV, as in HSE06. The band gap in HSE06 is 3.13 eV, and without phonons nothing is absorbed between the two.", "The transition across r²SCAN+rVV10's least direct gap, at a point near k = (0.29, 0, 0.22), is allowed: its Kane energy 2|p|²/m is 1.04 eV, as a mean over polarisations.", "Some polarisation reaches 1 per μm at 3.47 eV, and at 3.83 eV all of them do, a spread of 0.36 eV. The first polarisation lies nearly perpendicular to the bc plane and the last along b, 90° apart.", "Up to 10 eV, the mean ε₂, smoothed by 0.1 eV, has peaks of 3.9 at 4.4 eV, 5.8 at 6.0 eV and 3.6 at 8.5 eV.", "Sunlight (AM1.5G) offers 1.2 mA/cm² above the band gap of 3.13 eV, of which a film 500 nm thick on a mirror, with no reflection at its front, absorbs 0.4 by direct transitions. With only the radiative loss of a perfect absorber with that gap, a film's efficiency would be 1.1%. With so indirect a gap a real film also absorbs with a phonon's help, as silicon does, and could be far more efficient.", "The remaining notes are on the crystal's structure and ground state.", "The crystal's relaxation moved far from the starting structure."]}, "run_times": {"this_property": ["HSE06 single point with band energies (10 atoms, 48 k-points, bands at 6 k-points): 33 s on 16 vCPUs (Intel Xeon).", "r²SCAN+rVV10 single point with independent-particle optics (10 atoms, 60 k-points, 30-point k-mesh for the optics, 104 bands, k·p interpolation between the k-points): 46 s on 4 vCPUs (Intel Xeon).", "r²SCAN+rVV10 single point with independent-particle optics (10 atoms, 60 k-points, 1 k-point for the optics, 22 empty bands): 25 s on 4 vCPUs (Intel Xeon).", "Together these used 14 vCPU-minutes."]}}